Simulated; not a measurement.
{"formula": "CaMgSe2", "space_group": "R-3m", "property": "dielectric response", "method": {"name": "r²SCAN perturbation theory, at 0 K", "program": "dft", "known_error": "In our tests against measurements, in r²SCAN, electronic permittivities of main-group and closed-shell compounds were typically 4% too high (65 crystals), and static ones under 20 were 4% off (85, mostly measured at room temperature)."}, "notes": ["The indices and the reflectance, at normal incidence, hold well below the gap and above the vibrations, and the polarisability is by Clausius and Mossotti's relation. A single permittivity is a mean over directions, and the single index and the reflectance follow from the mean electronic permittivity. The principal indices are listed lowest first, and the birefringence is their spread.", "Tensors have x along a and y in the plane of a and b, and a Born tensor is that of the atom at its site's listed position, with a row for each direction of the field.", "The listed frequencies are harmonic, at Γ and transverse, with each degenerate set given once. Stability away from Γ wasn't calculated.", "The remaining notes are on the crystal's structure and ground state.", "The gap in r²SCAN is typically 20 to 30% too narrow, by our tests."], "caution": "Some of these results are doubtful; see the notes after them.", "structure": {"cell": {"a": 4.034, "c": 19.771}, "sites": [["Ca", "3a", 0, 0, 0], ["Mg", "3b", 0, 0, 0.5], ["Se", "6c", 0, 0, 0.2433]], "relaxed_in": "r²SCAN", "starting_structure": "a calculated one from the Alexandria database"}, "values": {"static_permittivity": 13.7, "electronic_permittivity": 5.45, "ionic_permittivity": 8.24, "refractive_index": 2.33, "principal_refractive_indices": [2.331, 2.331, 2.34], "birefringence": 0.009, "reflectance_below_the_gap": 0.16, "electronic_polarisability_Å3_per_formula_unit": 13.2, "static_permittivity_tensor": [[13.7, 0, 0], [0, 13.7, 0], [0, 0, 13.6]], "electronic_permittivity_tensor": [[5.43, 0, 0], [0, 5.43, 0], [0, 0, 5.48]], "born_charges_e": [{"site": "Ca", "mean": 2.35, "tensor": [[2.29, 0, 0], [0, 2.29, 0], [0, 0, 2.48]]}, {"site": "Mg", "mean": 2.41, "tensor": [[2.47, 0, 0], [0, 2.47, 0], [0, 0, 2.29]]}, {"site": "Se", "mean": -2.38, "tensor": [[-2.38, 0, 0], [0, -2.38, 0], [0, 0, -2.39]]}], "infrared_active_frequencies_cm-1": [159, 181, 183, 289], "permittivity_that_each_adds": [0.12, 2.68, 5.42, 0.03], "other_optical_frequencies_cm-1": [116, 171], "highest_polar_longitudinal_frequency_cm-1": 303}, "ground_state": {"method": "r²SCAN", "program": "dft", "energy_above_hull_meV_per_atom": 27, "magnetic_order": "none"}, "notes_on_the_results": {"notes": ["The k-mesh may be coarse for the vibrations. It wasn't refined further, since a small error in their forces would change the static permittivity by under 4%.", "Of the 8.24 that the ions add to the mean permittivity, 5.42 comes from the vibration at 183 cm⁻¹ (kinetic energy 37% Mg, 35% Ca and 29% Se) and 2.68 from that at 181 cm⁻¹ (44% Ca, 29% Se and 27% Mg). The lowest vibration that adds 0.1 or more is at 159 cm⁻¹ (53% Mg and 47% Ca), and adds 0.12. The polar vibrations' mean frequency, weighted by what each adds and taken over inverse squares, is 182 cm⁻¹.", "The lowest optical vibration's kinetic energy is 100% Se, and the highest one's 62% Mg and 38% Ca.", "The structure's symmetry forbids piezoelectricity."]}, "run_times": {"this_property": ["r²SCAN DFPT Γ-point phonons, permittivity and Born charges with their ground state (4 atoms, 108 k-points, further k-points of its own for the field's response): 26 s on 4 vCPUs (AMD EPYC)."]}}